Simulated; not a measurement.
{"material": "amorphous SiO₂/largely crystalline HfO₂ with an oxide layer of 75% Pm and 25% Mg", "family": "dipole layers between amorphous silica and largely crystalline hafnia", "design": {"dopant": "Pm", "codopant": "Mg", "share": 25}, "added_cations_1e14_per_cm2": {"Mg": 1.81, "Pm": 5.44}, "method": "Learned potentials made this structure. NEP89 quenched the two films, and PET-MAD relaxed them, and then, with every mass set to 25 u, melted the middle of the stack at 5000 K, held it at 3200 K for 4.5 ps, cooled it to 1400 K in 9 ps and then to 100 K, and relaxed it. r²SCAN in our DFT code at 500 eV (PAW, Γ point, dipole correction) then relaxed it for up to 12 steps, towards 0.12 eV/Å. Atoms tagged 0 stayed where the potentials put them, and those tagged 2 moved as one body. The undoped stacks' and crystalline oxides' values were calculated beforehand in our DFT code, with the same PAW files. A threshold shift is the vacuum step of a blank, which is the same stack with a layer of HfO₂, less this stack's. The learned potential is poor for open 4f shells, so it melted La in place of Pm, and only the DFT relaxation tells the two apart. There Pm is trivalent, with its 4f electrons held in the core, so their levels are left out of the gap.", "check_against_measurements": "This method missed its check: for six elements, differences between mean shifts were 0.32 V off, where 0.25 was allowed and predicting no change gives 0.44. That supports a large change's direction, and not its size. The other quantities are unchecked. No measured shift was compared for Pm.", "limits": "There is no silicon channel, gate metal or fixed charge, and the layer was put at the interface by hand. The potentials have no explicit long-range electrostatics. PET-MAD's energies favour large dipoles more than r²SCAN's do, so it probably exaggerates differences between layers. The slab's free faces can set its gap. The melt's height is fixed by an assumed volume for each oxide, which the added thickness mostly repeats.", "note": "This is one small glass. Its step scatters from glass to glass by 0.6 to 1.2 V, depending on the layer, so only the mean of many is a prediction. A state's shares are as our DFT code divides it among the atoms, and another division would give other shares.", "caution": "Some of these results are doubtful; see the notes after them.", "zero_of_the_shifts": "The blank only adds HfO₂ to HfO₂, which should shift nothing, yet its vacuum step lies 0.26 ± 0.05 V from that of the stack with no layer, for an unknown cause. So the zero of these shifts is unsure by about that much, and those from the blank were mostly more negative than the measured ones.", "threshold_shift_of_all_cells_V": {"mean": -0.619, "standard_error": 0.078, "cells": 128, "mean_from_the_stack_with_no_layer": -0.355}, "r2SCAN": {"vacuum_step_hafnia_less_silica_eV": -0.63, "slab_gap_eV": 4.235, "highest_filled_state_shares": {"Si": 0.02, "O": 0.95, "Hf": 0.02, "Pm": 0.01, "Mg": 0.01}, "lowest_empty_state_shares": {"Si": 0.0, "O": 0.41, "Hf": 0.59, "Pm": 0.0, "Mg": 0.0}, "threshold_shift_V": -0.996, "largest_force_left_eV_per_angstrom": 0.173, "dopants": {"Mg": {"effective_coordination_number": 4.36, "oxygen_bond_angstrom": 2.003, "share_of_its_oxygens_on_Si": 1.0, "share_of_its_oxygens_on_Hf": 0.22}, "Pm": {"effective_coordination_number": 5.36, "oxygen_bond_angstrom": 2.372, "share_of_its_oxygens_on_Si": 0.42, "share_of_its_oxygens_on_Hf": 0.65}}, "Si_O_Si_bridges": 41, "oxygens_on_one_Si": 14, "O_O_bonds": 0}, "structure_from_the_learned_potentials": {"cell_angstrom": [10.5, 10.5, 29.0], "elements": "Si Si O O Si O O Si O Si Si Si O O O O Si Si O O O O Si O O O O O Si O Si O O O O O Si O Si O Si O O O O O O O O O Si O Si Si Si Si O Si O O O O O Si Si O O O O O O Si O O O O O O Hf O O O O O Hf O O Hf O Hf O O Hf O O O Hf Hf O Hf Hf O O Hf O O O O Hf Hf O Hf Hf Hf O O O O Hf O O O O O O O Hf O Hf Hf O O Hf O O O O Hf Hf Hf O Hf O O Pm Pm Pm O O O O Pm Pm Pm O O O Mg O O O Mg O", "tags": "1001111011100101110100101010010110101001110001111110100011100001001110101122122121122222211111211212222112122221212111122211111121222121212111221111111111111111111", "positions_angstrom": [[6.623, 3.95, 11.973], [10.06, 7.42, 6.264], [2.42, 7.739, 7.402], [3.402, 7.764, 9.684], [4.398, 0.561, 16.35], [0.634, 3.5, 9.453], [6.901, 6.33, 9.927], [6.4, 3.985, 6.81], [5.529, 10.024, 10.317], [5.066, 9.418, 11.741], [8.23, 1.53, 12.28], [7.18, 6.887, 5.957], [9.618, 8.591, 7.315], [5.564, 5.949, 19.285], [2.889, 2.609, 8.326], [1.124, 9.492, 10.14], [0.164, 4.911, 10.249], [6.907, 6.896, 11.449], [6.654, 5.325, 5.867], [9.235, 5.302, 9.619], [2.307, 5.9, 5.606], [6.117, 7.909, 5.227], [3.712, 4.162, 11.529], [0.992, 3.598, 6.8], [4.164, 4.073, 9.967], [8.722, 7.001, 5.398], [5.664, 7.881, 11.784], [6.251, 1.048, 8.374], [8.091, 9.01, 7.68], [3.884, 0.454, 17.912], [3.432, 8.661, 8.252], [2.082, 1.267, 10.523], [1.345, 10.181, 12.806], [0.709, 1.144, 8.248], [8.145, 0.484, 13.527], [4.889, 4.062, 7.38], [7.683, 4.963, 9.439], [2.571, 5.163, 8.081], [4.986, 8.916, 5.852], [1.78, 7.686, 11.862], [1.698, 0.303, 9.308], [3.452, 9.593, 11.7], [0.806, 8.001, 5.36], [0.138, 6.085, 7.024], [6.625, 2.439, 6.229], [9.234, 6.262, 14.297], [7.542, 1.082, 10.865], [7.125, 3.832, 10.46], [0.167, 4.475, 11.779], [6.722, 5.536, 12.417], [2.478, 6.807, 10.668], [2.778, 10.134, 8.245], [1.844, 9.28, 11.594], [1.266, 2.675, 8.135], [3.678, 4.028, 8.446], [6.469, 0.862, 6.749], [3.34, 5.755, 11.596], [8.754, 7.62, 13.539], [7.41, 8.092, 14.344], [7.447, 4.266, 8.009], [7.717, 10.283, 6.693], [4.834, 8.659, 7.458], [3.55, 8.438, 5.165], [6.823, 0.233, 9.681], [1.484, 5.181, 6.855], [7.299, 7.582, 7.443], [1.216, 6.103, 9.948], [7.851, 9.566, 9.18], [9.84, 1.629, 12.183], [5.354, 0.035, 5.824], [8.326, 7.49, 11.94], [2.321, 7.546, 5.787], [5.593, 7.395, 16.44], [10.006, 8.212, 19.802], [3.65, 4.376, 23.784], [6.095, 7.87, 23.831], [7.772, 0.899, 20.261], [6.415, 6.118, 22.019], [7.532, 0.87, 22.299], [4.265, 8.05, 18.661], [3.694, 6.115, 21.823], [0.22, 2.974, 18.783], [5.007, 1.244, 20.194], [8.948, 9.618, 21.822], [7.532, 4.369, 22.305], [8.902, 7.87, 23.78], [3.649, 0.871, 23.774], [2.283, 7.867, 22.301], [6.09, 0.866, 23.824], [10.227, 0.248, 13.906], [6.258, 9.533, 19.148], [10.056, 10.377, 15.852], [4.433, 10.005, 19.693], [2.332, 7.89, 20.227], [8.896, 0.872, 23.776], [7.519, 2.92, 12.813], [4.074, 3.954, 16.608], [10.196, 6.118, 23.408], [1.404, 9.18, 17.696], [2.283, 4.369, 22.305], [4.948, 9.616, 23.403], [6.414, 2.62, 22.017], [1.168, 9.619, 22.021], [8.357, 9.598, 19.552], [8.168, 8.701, 17.747], [6.094, 4.365, 23.835], [1.385, 7.098, 15.454], [8.942, 2.623, 21.823], [4.946, 6.116, 23.411], [2.28, 0.87, 22.304], [3.693, 2.626, 21.825], [9.038, 6.318, 19.673], [7.535, 7.868, 22.305], [9.049, 2.354, 19.637], [1.164, 6.117, 22.014], [10.039, 0.344, 19.164], [3.052, 5.617, 17.778], [1.041, 4.154, 16.099], [1.244, 4.49, 18.013], [8.9, 4.376, 23.781], [3.696, 9.616, 21.819], [1.163, 2.618, 22.014], [4.934, 3.491, 18.601], [7.584, 7.709, 20.204], [2.602, 4.401, 20.117], [2.646, 2.881, 17.81], [3.566, 2.478, 19.633], [7.814, 6.06, 18.02], [10.195, 9.617, 23.41], [3.639, 6.263, 19.632], [0.845, 7.866, 23.831], [0.839, 0.87, 23.832], [4.945, 2.618, 23.41], [3.922, 5.246, 15.101], [0.843, 4.366, 23.831], [0.058, 6.02, 18.439], [3.652, 7.869, 23.773], [6.348, 7.66, 18.266], [10.194, 2.619, 23.408], [6.772, 4.291, 18.414], [8.105, 4.389, 20.125], [1.046, 9.439, 19.598], [6.419, 9.617, 22.011], [8.942, 6.12, 21.823], [6.314, 5.943, 14.937], [3.238, 7.89, 16.418], [9.97, 8.079, 16.387], [5.43, 10.283, 13.028], [2.354, 0.637, 20.1], [5.819, 10.469, 16.042], [2.581, 3.3, 12.272], [3.193, 1.149, 13.48], [1.114, 5.285, 14.155], [1.178, 1.154, 16.878], [6.076, 4.335, 16.496], [4.153, 2.097, 15.708], [3.194, 10.252, 15.525], [6.726, 9.943, 14.468], [9.903, 8.716, 13.762], [5.069, 3.633, 12.292], [7.914, 2.716, 18.122], [0.887, 2.578, 11.39], [1.15, 1.585, 14.539]]}, "structure_after_r2SCAN": {"cell_angstrom": [10.5, 10.5, 29.0], "elements": "Si Si O O Si O O Si O Si Si Si O O O O Si Si O O O O Si O O O O O Si O Si O O O O O Si O Si O Si O O O O O O O O O Si O Si Si Si Si O Si O O O O O Si Si O O O O O O Si O O O O O O Hf O O O O O Hf O O Hf O Hf O O Hf O O O Hf Hf O Hf Hf O O Hf O O O O Hf Hf O Hf Hf Hf O O O O Hf O O O O O O O Hf O Hf Hf O O Hf O O O O Hf Hf Hf O Hf O O Pm Pm Pm O O O O Pm Pm Pm O O O Mg O O O Mg O", "tags": "1001111011100101110100101010010110101001110001111110100011100001001110101122122121122222211111211212222112122221212111122211111121222121212111221111111111111111111", "positions_angstrom": [[6.644, 4.042, 11.984], [10.06, 7.42, 6.264], [2.42, 7.739, 7.402], [3.395, 7.768, 9.668], [4.381, 0.907, 16.102], [0.625, 3.538, 9.426], [6.839, 6.36, 9.863], [6.4, 3.985, 6.81], [5.536, 9.98, 10.306], [5.034, 9.422, 11.738], [8.184, 1.594, 12.218], [7.18, 6.887, 5.957], [9.618, 8.591, 7.315], [5.406, 6.25, 18.869], [2.889, 2.609, 8.326], [1.098, 9.499, 10.125], [0.152, 4.959, 10.204], [6.902, 6.961, 11.369], [6.654, 5.325, 5.867], [9.201, 5.331, 9.615], [2.307, 5.9, 5.606], [6.117, 7.909, 5.227], [3.713, 4.204, 11.517], [0.992, 3.598, 6.8], [4.179, 4.085, 9.96], [8.722, 7.001, 5.398], [5.604, 7.857, 11.806], [6.251, 1.048, 8.374], [8.091, 9.01, 7.68], [3.76, 0.832, 17.629], [3.432, 8.661, 8.252], [2.058, 1.28, 10.518], [1.344, 10.222, 12.782], [0.709, 1.144, 8.248], [8.088, 0.551, 13.442], [4.889, 4.062, 7.38], [7.652, 4.99, 9.427], [2.571, 5.163, 8.081], [4.986, 8.916, 5.852], [1.725, 7.69, 11.841], [1.692, 0.306, 9.308], [3.422, 9.571, 11.648], [0.806, 8.001, 5.36], [0.138, 6.085, 7.024], [6.625, 2.439, 6.229], [9.381, 6.422, 14.076], [7.485, 1.145, 10.814], [7.083, 3.882, 10.453], [0.234, 4.569, 11.74], [6.826, 5.63, 12.388], [2.424, 6.838, 10.614], [2.778, 10.134, 8.245], [1.809, 9.297, 11.586], [1.266, 2.675, 8.135], [3.678, 4.028, 8.446], [6.469, 0.862, 6.749], [3.257, 5.775, 11.541], [8.738, 7.722, 13.38], [7.396, 8.145, 14.207], [7.447, 4.266, 8.009], [7.717, 10.283, 6.693], [4.834, 8.659, 7.458], [3.55, 8.438, 5.165], [6.809, 0.229, 9.675], [1.484, 5.181, 6.855], [7.299, 7.582, 7.443], [1.163, 6.179, 9.858], [7.852, 9.573, 9.174], [9.788, 1.704, 12.064], [5.354, 0.035, 5.824], [8.304, 7.631, 11.772], [2.321, 7.546, 5.787], [5.324, 7.888, 16.024], [9.826, 8.47, 19.345], [3.474, 4.667, 23.378], [5.919, 8.162, 23.426], [7.621, 1.201, 19.843], [6.239, 6.41, 21.614], [7.356, 1.162, 21.894], [4.11, 8.363, 18.369], [3.518, 6.407, 21.417], [-0.076, 3.202, 18.164], [4.887, 1.523, 19.888], [8.773, 9.909, 21.417], [7.356, 4.661, 21.9], [8.727, 8.162, 23.374], [3.473, 1.163, 23.369], [2.108, 8.159, 21.895], [5.914, 1.157, 23.418], [10.174, 0.368, 13.801], [6.111, 9.834, 18.757], [9.914, 10.523, 15.708], [4.312, 10.295, 19.366], [2.133, 8.149, 19.841], [8.721, 1.164, 23.37], [7.516, 2.983, 12.786], [3.659, 4.265, 16.147], [10.021, 6.41, 23.003], [1.332, 9.511, 17.402], [2.108, 4.661, 21.9], [4.772, 9.908, 22.997], [6.238, 2.912, 21.611], [0.993, 9.91, 21.616], [8.196, 9.895, 19.109], [7.99, 8.986, 17.326], [5.918, 4.657, 23.429], [1.29, 7.477, 15.204], [8.766, 2.915, 21.417], [4.77, 6.408, 23.005], [2.104, 1.162, 21.898], [3.517, 2.918, 21.419], [8.815, 6.591, 19.246], [7.359, 8.159, 21.899], [8.779, 2.699, 19.181], [0.988, 6.409, 21.608], [9.902, 0.624, 18.762], [2.9, 5.959, 17.433], [1.419, 4.501, 15.769], [1.109, 4.747, 17.729], [8.725, 4.667, 23.375], [3.52, 9.907, 21.413], [0.987, 2.91, 21.608], [4.707, 3.802, 18.146], [7.411, 8.007, 19.794], [2.346, 4.693, 19.69], [2.427, 3.094, 17.506], [3.462, 2.732, 19.241], [7.616, 6.384, 17.591], [10.02, 9.909, 23.004], [3.498, 6.561, 19.256], [0.669, 8.158, 23.425], [0.664, 1.162, 23.427], [4.77, 2.91, 23.004], [3.602, 5.611, 14.592], [0.668, 4.658, 23.425], [-0.164, 6.247, 17.992], [3.477, 8.161, 23.368], [6.176, 7.987, 17.837], [10.018, 2.91, 23.002], [6.515, 4.623, 17.881], [7.907, 4.672, 19.683], [0.86, 9.717, 19.285], [6.244, 9.908, 21.606], [8.767, 6.412, 21.417], [5.761, 6.367, 14.505], [3.023, 8.29, 16.237], [9.865, 8.259, 16.114], [5.369, 10.294, 13.017], [2.184, 0.932, 19.722], [5.878, 10.99, 15.908], [2.621, 3.277, 12.207], [3.108, 1.184, 13.352], [1.16, 5.711, 13.882], [1.001, 1.351, 16.737], [5.719, 4.795, 16.027], [3.992, 2.37, 15.369], [3.32, 10.416, 15.282], [6.702, 10.05, 14.481], [9.827, 8.876, 13.593], [5.081, 3.822, 12.324], [7.627, 3.025, 17.673], [0.878, 2.647, 11.39], [1.11, 1.682, 14.43]]}, "notes_on_the_results": {"known_limit": "Where our DFT code holds a lanthanide's 4f shell in the core, it uses pslibrary's PAW files with an added f projector. That projector was set by agreement with VASP, so a repeat in VASP isn't wholly independent. "}, "run_times": ["melt and quench of 2 cells with the learned potential PET-MAD, 64 runs (163 atoms): 2,687 to 6,973 s each on 4 vCPUs (AMD EPYC, Intel Xeon).", "r²SCAN relaxation in our DFT code, 128 runs (163 atoms): 160 to 1,145 s each on 16 vCPUs (AMD EPYC, Intel Xeon).", "HSE06 single point in our DFT code, 4 runs (163 atoms): 549 to 961 s each on 16 vCPUs (AMD EPYC, Intel Xeon)."]}